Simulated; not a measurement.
{"formula": "Li", "space_group": "Im-3m", "property": "sound speeds, the Debye temperature, and rough estimates of the thermal conductivity", "method": {"name": "Christoffel's equation for sound, starting from the crystal as relaxed in rVV10", "program": "VASP 6.6.1", "run_in": "rVV10", "by_quantity": ["Debye temperature, longitudinal speed of sound, transverse speed of sound: rVV10, from the elastic constants"], "in_general": "The elastic constants, from strained cells in the ground state's own method, give the speeds and the Debye temperature. Cahill's model gives the conductivity of a glass, and Slack's formula a rough one for the crystal, with no scattering calculated and the anharmonicity guessed from Poisson's ratio. In our test on 51 measured crystals, with r²SCAN's elastic constants, Slack's was typically off by a factor of 2.6, either way. The ground state's own program gives the stresses. Our own scripts fit the elastic constants to them, and apply the published formulas."}, "values": {"longitudinal_sound_speed_of_a_polycrystal_in_km/s": 5.91, "shear_sound_speed_of_a_polycrystal_in_km/s": 2.76, "Debye_mean_of_the_sound_speeds_in_km/s": 2.73, "highest_sound_speed_in_any_direction_in_km/s": 7.14, "lowest_sound_speed_in_any_direction_in_km/s": 1.14, "acoustic_impedance_of_a_polycrystal_in_MRayl": 3.4, "Debye_temperature_from_the_elastic_constants_in_K": 300, "least_lattice_thermal_conductivity_at_300_K_by_Cahill's_model_in_W/(m_K)": 0.78, "lattice_thermal_conductivity_at_300_K_by_Slack's_formula_in_W/(m_K)": null}, "structure": {"cell": {"a": 3.407}, "sites": [["Li", "2a", 0, 0, 0]], "relaxed_in": "rVV10", "starting_structure": "a measured one from the Crystallography Open Database"}, "notes_on_the_results": {"notes": ["Sound, from the elastic constants by VASP's rVV10: in a polycrystal 5.91 km/s lengthwise and 2.76 in shear, from a bulk modulus of 14.4 GPa, a shear modulus of 4.4 GPa and a density of 0.58 g/cm³. Its acoustic impedance is 3.4 MRayl.", "The three waves' speeds in km/s are 5.15, 4.43 and 4.43 along a. Over all directions they range from 1.14 to 7.14.", "Debye temperature: 300 K, from a mean speed of 2.73 km/s, which is over the single crystal's directions and weights the slowest waves most.", "Cahill's model gives 0.78 W/(m K) at 300 K for the conductivity that its lattice would have as a glass, which is roughly the least that it could have.", "In rVV10 it is a metal, whose electrons carry and scatter heat, so Slack's estimate is left out."]}, "run_times": {"this_calculation": ["The learned potential PET-OMat, finite-difference Hessian to precondition DFT's relaxation, 2 runs (1 atom): 1 s each on 4 vCPUs (AMD EPYC).", "VASP, rVV10 relaxation in a fixed cell for the elastic constants, 2 runs (1 atom, 28×28×28 k-mesh, 1 step): 73 to 80 s each on 4 vCPUs (AMD EPYC).", "Together these used 10 vCPU-minutes."]}}